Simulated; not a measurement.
{"formula": "BaPdAuGaSn", "space_group": "P4/nmm", "property": "orbital make-up of the electronic states", "method": {"name": "r²SCAN, with Löwdin's projections of the states", "program": "our DFT code", "known_error": "In our tests on 61 crystals, our DFT code and VASP agreed within 0.05 eV on a centre and 1 point on a share nine times in ten, but another choice of orbitals often changes a share by 10 to 60% of itself, and typically moves a centre by 0.1 eV, or by 0.3 for an early metal's d and 0.7 for a metal's p."}, "notes": ["Our DFT code projects the states on free atoms' orbitals, made orthogonal by Löwdin's method, and our own script averages over energy, so counts and shares are approximate.", "A shell's centre is the mean energy of the middle 80% of its filled states, over all its element's atoms, and its marks are the means around their 10% and 90% points. Its count includes its share of the bonds, so a formally empty shell has one too.", "Energies are from the Fermi level, and states are counted down to −12 eV, or −17 for Ba 5p, Ga 4s, Ga 4p, Sn 5s and Sn 5p. A shell may have gaps between its marks, so its centre is a mean and needn't be a level. Weight in a distant band can pull a mark far out, and the centre too.", "Densities of states are of both spins, and are converged to about 5%, except beside narrow peaks and in dips. Those at the Fermi level are averaged over about 0.1 eV, so beside a steep edge they take in its tail.", "The rest of the states lies in shells that aren't named, such as most elements' outer s, or in no orbital, as between the atoms. Most metals' empty p shells aren't projected on, so their neighbours' counts and shares take in part of that weight.", "The empty d shell of Ba is projected on for the shares, and not for the counts.", "The d shell of Ba is wide enough to take in part of the neighbours' states, so its weight at the Fermi level can be too high.", "These states are calculated without spin–orbit coupling, which would split Au 5d, Ba 5p and Sn 5p."], "structure": {"origin_choice": 2, "cell": {"a": 4.69, "c": 10.863}, "sites": [["Ba", "2c", 0.25, 0.25, 0.2576], ["Pd", "2a", 0.75, 0.25, 0], ["Au", "2c", 0.25, 0.25, 0.6152], ["Ga", "2b", 0.75, 0.25, 0.5], ["Sn", "2c", 0.25, 0.25, 0.8821]], "relaxed_in": "r²SCAN", "starting_structure": "a calculated one from the Open Quantum Materials Database"}, "values": {"filled_shells": {"Ba 5p": {"electrons_per_atom": 6.0, "centre_eV": -13.51, "lower_mark_eV": -13.6, "upper_mark_eV": -12.8}, "Pd 4d": {"electrons_per_atom": 9.4, "centre_eV": -3.14, "lower_mark_eV": -4.2, "upper_mark_eV": -1.9}, "Au 5d": {"electrons_per_atom": 9.6, "centre_eV": -4.89, "lower_mark_eV": -5.8, "upper_mark_eV": -3.9}, "Ga 4s": {"electrons_per_atom": 1.5, "centre_eV": -5.97, "lower_mark_eV": -8.6, "upper_mark_eV": -1.7}, "Ga 4p": {"electrons_per_atom": 2.4, "centre_eV": -2.83, "lower_mark_eV": -7.5, "upper_mark_eV": -0.3}, "Sn 5s": {"electrons_per_atom": 1.6, "centre_eV": -7.42, "lower_mark_eV": -8.6, "upper_mark_eV": -2.0}, "Sn 5p": {"electrons_per_atom": 3.0, "centre_eV": -2.58, "lower_mark_eV": -5.1, "upper_mark_eV": -0.3}}, "states_at_the_fermi_level_per_eV_per_atom": 0.52, "mean_states_per_eV_per_atom_in_ranges_from_the_fermi_level": {"−1.5 to 0 eV": 0.5, "−0.3 to 0 eV": 0.59, "0 to 0.3 eV": 0.51, "0 to 1.5 eV": 0.42}, "shares_at_the_fermi_level_percent": {"Sn 5p": 27, "Ga 4p": 24, "Ba 5d": 23, "Pd 4d": 11, "Au 5d": 3, "Ga 4s": 2, "Sn 5s": 2, "the rest": 8}, "states_at_the_fermi_level_per_eV_per_atom_of_its_element": {"Ba 5d": 0.59, "Pd 4d": 0.29, "Au 5d": 0.087, "Ga 4s": 0.05, "Ga 4p": 0.62, "Sn 5s": 0.043, "Sn 5p": 0.7}}, "ground_state": {"method": "r²SCAN", "program": "our DFT code", "energy_above_hull_meV_per_atom": 57, "magnetic_order": "none"}, "notes_on_the_results": {"notes": ["Within 1.5 eV of the Fermi level the density of states, per eV and atom and averaged over about 0.1 eV, is highest (0.62) at −0.55 eV. It stays above half of that from −1.13 to +1.43 eV. Within 1.5 eV of the Fermi level it is lowest (0.29) at the upper end of that range."]}, "run_times": {"this_property": ["Our DFT code, r²SCAN single point with density of states, 2 runs (10 atoms, 256 k-points, 1,176-point k-mesh for the density of states): 16 to 23 s each on 16 vCPUs (AMD EPYC).", "Of these, the runs added for the analysis of the shells (methods run: r²SCAN) used 4.3 vCPU-minutes.", "Of these, the runs added for the analysis of the Fermi level (methods run: r²SCAN) used 6.1 vCPU-minutes.", "A calculation may also rest on runs that weren't added for it."]}}